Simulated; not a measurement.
{"formula": "Cs4PbCl6", "space_group": "R-3c", "property": "relaxed structure and formation energy", "method": {"name": "r²SCAN+rVV10", "program": "dft", "known_error": "On compounds with a large volume per atom in our tests, it missed measured formation enthalpies by 0.06 eV per atom and volumes by 1.7% on average. Its competing phases and elements may have used one too. Put on one zero, their energies agreed within 0.13 meV per atom in nine of ten, but about one magnetic run in fifty ended in another state."}, "notes": ["A learned potential took the relaxation's first steps, and DFT finished it. No distortion of lower symmetry was looked for, except any that an order of spins or orbitals brings, so the crystal may be unstable against one.", "The values with spin–orbit coupling rest on a further run, with no atom moved. All the others leave it out. In our tests on four compounds of Pb, formation energies lay 0.12 eV per atom below measured enthalpies on average without the coupling, and 0.03 below with it.", "The hull is built from a list of measured and predicted phases of these elements, in the same method. Most of those were relaxed by a learned potential and then loosely by DFT, which in a few left the potential's cell as it was.", "Without spin–orbit coupling, which lowers free atoms of Tl, Pb, Bi and Po, the cohesive energy is too high.", "A label such as Cs1 counts that element's sites, in the structure's order.", "The formation energy is relative to bcc Cs, fcc Pb and Cl₂ molecules.", "Our list of phases has no other structure of this formula, so none was compared.", "Without spin–orbit coupling, the gap in r²SCAN+rVV10 of a halide of Tl or Pb is typically about 10% too narrow.", "With spin–orbit coupling a gap in r²SCAN+rVV10 is usually too narrow, so it needn't be nearer the real one than the gap without."], "values": {"formation_energy_eV_per_atom": -2.113, "energy_above_hull_meV_per_atom": 0, "cohesive_energy_eV_per_atom": 3.39, "band_gap_eV": 4.55, "gap_is_direct": false, "least_direct_gap_eV": 4.57, "density_g_per_cm3": 3.89, "volume_Å3_per_atom": 36.97, "magnetic_order": "none", "formation_energy_with_spin_orbit_eV_per_atom": -2.086, "band_gap_with_spin_orbit_eV": 3.88, "least_direct_gap_with_spin_orbit_eV": 3.88, "dimensions_of_bonding": 3, "is_polar": false, "nearest_neighbours_Å": {"Pb–Cl": 2.89, "Cs–Cl": 3.41}, "neighbours": {"Cs1": "6 Cl at 3.41 Å [distorted CsCl₆ trigonal prism]", "Cs2": "8 Cl (4 at 3.53, 2 at 3.55 and 2 at 3.63 Å)", "Pb": "6 Cl at 2.89 Å [PbCl₆ octahedron]", "Cl": "1 Pb at 2.89 Å and 5 Cs at 3.41 to 3.63 Å"}, "lowest_mixture_of_other_formulas": [{"formula": "CsCl", "space_group": "Pm-3m", "share_of_atoms": 0.636, "formation_energy_eV_per_atom": -2.341, "structure_is_from": "the Materials Project"}, {"formula": "CsPb2Cl5", "space_group": "I4/mcm", "share_of_atoms": 0.364, "formation_energy_eV_per_atom": -1.71, "structure_is_from": "the Materials Project"}], "energy_above_that_mixture_meV_per_atom": -1}, "measured": ["The measured optical gap is 4.32 eV, the peak of the lowest exciton, at an unstated temperature, by optical absorption, on a pressed polycrystalline foil, taken here to be of the form with space group R-3c (Stojkovski and Szafrański, Inorganic Chemistry, 2024).", "The measured bulk modulus is 13.2 ± 0.6 GPa, at room temperature, by x-ray diffraction under pressure, on a single crystal (Stojkovski and Szafrański, Inorganic Chemistry, 2024).", "The measured pressure of the first change of structure is about 3.4 GPa, to an orthorhombic Cmce phase, at room temperature, by x-ray diffraction, on a single crystal (Stojkovski and Szafrański, Inorganic Chemistry, 2024).", "Measured: optical gap 4.17 eV (polycrystal, optical absorption).", "Measured: optical gap 4.37 eV (optical absorption).", "Measured: optical gap 4.32 eV (polycrystal, optical absorption)."], "structure": {"cell": {"a": 13.037, "c": 16.576}, "sites": [["Cs", "6a", 0, 0, 0.25], ["Cs", "18e", 0.3738, 0, 0.25], ["Pb", "6b", 0, 0, 0], ["Cl", "36f", 0.0278, 0.1928, 0.3986]], "relaxed_in": "r²SCAN+rVV10", "before_relaxation": {"source": "a calculated one from the Materials Project", "space_group": "R-3c", "cell": {"a": 13.251, "c": 16.747}, "sites": [["Cs", "6a", 0, 0, 0.25], ["Cs", "18e", 0.3728, 0, 0.25], ["Pb", "6b", 0, 0, 0], ["Cl", "36f", 0.0272, 0.1903, 0.3991]]}}, "notes_on_the_results": {"notes": ["The relaxed crystal is itself among the listed phases, one from the Materials Project, and the Materials Project or the COD lists a sample in its space group.", "No moments survive from a start with parallel spins.", "The band gap is indirect, from a point near k = (0, 0, 1.3) to Γ. The least direct gap lies at Γ. Here k is in the reciprocal axes of the conventional cell."]}, "run_times": {"relaxation_and_ground_state": ["r²SCAN+rVV10 single point (22 atoms, 3×3×3 k-mesh, spin-polarised): 9 s on 16 vCPUs (AMD EPYC).", "r²SCAN+rVV10 single point (22 atoms, 3×3×3 k-mesh): 17 s on 4 vCPUs (AMD EPYC).", "r²SCAN+rVV10 relaxation, 2 runs (22 atoms): 9 s (54 k-points, 2 steps) and 13 s (3×3×3 k-mesh, 5 steps) on 16 vCPUs (AMD EPYC).", "r²SCAN+rVV10 single point with band energies, 2 runs (22 atoms, 3×3×3 k-mesh): 10 s (bands at 12 k-points) and 15 s (bands at 24 k-points) on 16 vCPUs (AMD EPYC).", "r²SCAN+rVV10+SOC single point with band energies, 2 runs (22 atoms, 3×3×3 k-mesh): 21 s (bands at 9 k-points) and 26 s (with a search for the band edges over many further k-points) on 16 vCPUs (AMD EPYC).", "Together these used 29 vCPU-minutes."]}}